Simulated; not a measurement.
{"formula": "Sc4GeS2", "space_group": "Cmcm", "property": "orbital make-up of the electronic states", "method": {"name": "r²SCAN, with Löwdin's projections of the states", "program": "our DFT code", "known_error": "In our tests on 61 crystals, our DFT code and VASP agreed within 0.05 eV on a centre and 1 point on a share nine times in ten, but another choice of orbitals often changes a share by 10 to 60% of itself, and typically moves a centre by 0.1 eV, or by 0.3 for an early metal's d and 0.7 for a metal's p."}, "notes": ["Our DFT code projects the states on free atoms' orbitals, made orthogonal by Löwdin's method, and our own script averages over energy, so counts and shares are approximate.", "A shell's centre is the mean energy of the middle 80% of its filled states, over all its element's atoms, and its marks are the means around their 10% and 90% points. Its count includes its share of the bonds, so a formally empty shell has one too.", "Energies are from the Fermi level, and states are counted down to −17 eV. A shell may have gaps between its marks, so its centre is a mean and needn't be a level. Weight in a distant band can pull a mark far out, and the centre too.", "Densities of states are of both spins, and are converged to about 5%, except beside narrow peaks and in dips. Those at the Fermi level are averaged over about 0.1 eV, so beside a steep edge they take in its tail.", "The rest of the states lies in shells that aren't named, such as most elements' outer s, or in no orbital, as between the atoms. Most metals' empty p shells aren't projected on, so their neighbours' counts and shares take in part of that weight.", "The d shell of Sc is wide enough to take in part of the neighbours' states, so its weight in the filled states and at the Fermi level can be too high."], "structure": {"cell": {"a": 3.733, "b": 11.962, "c": 12.177}, "sites": [["Sc", "4a", 0, 0, 0], ["Sc", "4c", 0, 0.4458, 0.25], ["Sc", "8f", 0, 0.2715, 0.6231], ["Ge", "4c", 0, 0.1085, 0.25], ["S", "8f", 0, 0.3647, 0.0605]], "relaxed_in": "r²SCAN", "starting_structure": "a calculated one from the Alexandria database"}, "values": {"filled_shells": {"Sc 3d": {"electrons_per_atom": 1.9, "centre_eV": -2.38, "lower_mark_eV": -7.6, "upper_mark_eV": -0.2}, "Ge 4s": {"electrons_per_atom": 1.4, "centre_eV": -8.65, "lower_mark_eV": -9.1, "upper_mark_eV": -7.1}, "Ge 4p": {"electrons_per_atom": 3.5, "centre_eV": -2.31, "lower_mark_eV": -3.7, "upper_mark_eV": -1.3}, "S 3p": {"electrons_per_atom": 4.7, "centre_eV": -5.47, "lower_mark_eV": -6.5, "upper_mark_eV": -4.4}}, "states_at_the_fermi_level_per_eV_per_atom": 0.65, "mean_states_per_eV_per_atom_in_ranges_from_the_fermi_level": {"−1.5 to 0 eV": 0.44, "−0.3 to 0 eV": 0.6, "0 to 0.3 eV": 0.6, "0 to 1.5 eV": 0.7}, "shares_at_the_fermi_level_percent": {"Sc 3d": 85, "S 3p": 2, "Ge 4p": 2, "the rest": 10}, "states_at_the_fermi_level_per_eV_per_atom_of_its_element": {"Sc 3d": 0.97, "Ge 4s": 0.005, "Ge 4p": 0.098, "S 3p": 0.055}}, "ground_state": {"method": "r²SCAN", "program": "our DFT code", "energy_above_hull_meV_per_atom": 27, "magnetic_order": "none"}, "notes_on_the_results": {"notes": ["Within 1.5 eV of the Fermi level the density of states, per eV and atom and averaged over about 0.1 eV, is highest (1.11) at +1.30 eV. Within 1.5 eV of the Fermi level it is lowest (0.085) at the lower end of that range."]}, "run_times": {"this_property": ["Our DFT code, r²SCAN single point with density of states (14 atoms, 300 k-points, 1,944-point k-mesh for the density of states): 48 s on 16 vCPUs (AMD EPYC)."]}}